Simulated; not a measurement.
{"formula": "SiC", "space_group": "P6_3mc", "property": "point defect", "of": {"defect": "interstitial Cr"}, "method": {"name": "HSE06 supercell at one k-point, with the atoms relaxed from where r²SCAN left them after a search in PBEsol, and corrected for its size, with r²SCAN's changes of energy in a larger supercell of 184 atoms", "program": "VASP 6.6.1, with our DFT code for the band gap and the permittivities, and pydefect 0.10.1 for the correction", "known_error": "Twelve levels of V to Ni in five semiconductors, none an oxide or halide, lay 0.2 eV too near the valence band on average and up to 0.75; those tests had no larger supercell and no relaxation in the hybrid. This method failed a later check on impurities of many sorts, though it would have passed without the cases in Ge. It missed 11 of 52 measured levels, and we allowed at most a fifth. With each missed one put at a band edge, it was off by 17% of the gap on average, and a guess of mid-gap by 24%. That leaves out 54 more, which it hadn't settled or hadn't been run for. Of the 33 in hosts other than Ge it missed 2, and was off by 9%, against that guess's 24%."}, "notes": ["Charges from +4 to −4 were calculated, in a supercell of 96 atoms whose images lie 10.1 Å apart. There, at one mean-value k-point, away from Γ, VASP relaxed 57 defect structures with PBEsol, and then, with r²SCAN, the best at each charge that the defect held. A relaxation stops, often at its first step in the second functional, once it is predicted to gain under 4 meV more in the first or 8 meV in the second, and that gain is counted. One that runs out of steps may have up to 50 meV left. The size correction (after Kumagai and Oba) uses a static permittivity of 9.8 to 10.4 by axis.", "Where Cr has a partly filled d or f shell, its levels are less sure, since its starting structures and spins come from semilocal functionals, and a hybrid too can misplace such a shell.", "Only its likeliest places were calculated, so a lower one may have been missed. Only the nearest neighbours are listed, so longer bonds may be left out.", "The remaining notes are on the crystal's structure and ground state.", "A crystal with this formula and space group has been made, but this one began from another, predicted structure, and needn't have the same arrangement of atoms.", "The gap in r²SCAN is typically 20 to 30% too narrow, by our tests."], "caution": "Some of these results are doubtful; see the notes after them.", "structure": {"cell": {"a": 3.078, "c": 10.076}, "sites": [["Si", "2a", 0, 0, 0], ["Si", "2b", "1/3", "2/3", 0.2501], ["C", "2a", 0, 0, 0.1874], ["C", "2b", "1/3", "2/3", 0.4381]], "relaxed_in": "r²SCAN", "starting_structure": "a calculated one from the Alexandria database"}, "values": {"host_band_gap_eV": 3.14, "stable_charges": [3, 2, 1, 0], "transition_levels": [{"charges": "+3/+2", "above_valence_band_eV": 0.47, "below_conduction_band_eV": 2.67}, {"charges": "+2/+1", "above_valence_band_eV": 1.15, "below_conduction_band_eV": 1.99}, {"charges": "+1/0", "above_valence_band_eV": 2.44, "below_conduction_band_eV": 0.7}], "capture_of_a_carrier": {"charge_before": 2, "captures": "electron", "zero_phonon_line_eV": 1.99, "relaxation_energy_eV": 0.35, "mean_phonon_energy_meV": 96, "huang_rhys_factor": 3.6, "classical_barrier_to_nonradiative_capture_eV": 1.94, "emission_peak_if_radiative_eV": 1.64, "emission_width_at_300_K_eV": 0.44}}, "ground_state": {"method": "r²SCAN", "program": "our DFT code", "energy_above_hull_meV_per_atom": 0, "magnetic_order": "none"}, "notes_on_the_results": {"notes": ["VASP then relaxed the perfect cell and ten of the defect's structures in HSE06, on the same lattice. The perfect cell's atoms hardly moved. The valence-band top is the perfect cell's highest level, moved by r²SCAN's step from its k-point to the true top, and the gap of 3.1 eV is HSE06's by our DFT code.", "With r²SCAN, VASP also relaxed the states that are stable or nearly so in a larger supercell, of 184 atoms whose images lie 13.0 Å apart, and corrected them likewise. That changed their energies by −0.10 eV at +3, −0.03 eV at +2, −0.03 eV at +1 and −0.02 eV at 0. HSE06 wasn't run in that cell, and its energies at those charges are given the same changes.", "As the Fermi level rises through the gap, the defect's charge goes from +3 to +2, then +1, then 0. (+3/+2) lies 0.47 eV above the valence-band top and 2.67 eV below the conduction-band bottom. (+2/+1) lies 1.15 eV above the valence-band top and 1.99 eV below the conduction-band bottom. (+1/0) lies 2.44 eV above the valence-band top and 0.70 eV below the conduction-band bottom. No negative state was found to be stable in the gap (though the crossing (0/−1) lies only 0.40 eV inside the conduction band).", "Counting from the valence-band top, the study from r²SCAN's energies, in the same gap, has (+3/+2) at 0.66 eV; (+2/+1) at 1.21 eV; (+1/0) at 2.39 eV.", "At a charge of +3, with three unpaired electrons and 88% of the atoms' spin on one Cr, it has 6 C at 2.04 to 2.27 Å and 3 Si at 2.22 Å. At a charge of +2, with two unpaired electrons and 89% of the atoms' spin on one Cr, it has 6 C at 2.08 to 2.24 Å and 3 Si at 2.13 to 2.18 Å. At a charge of +1, with one unpaired electron and 89% of the atoms' spin on one Cr, it has 6 Si at 2.12 to 2.55 Å and 6 C at 2.14 to 2.25 Å. At a charge of 0, it has 6 Si at 2.12 to 2.47 Å and 6 C at 2.16 to 2.27 Å.", "In HSE06 some of the charge is in a band at a charge of +4, so that state is left out.", "The defect's own relaxation in HSE06 gained 0.02 eV at +3, 0.01 eV at +2, 0.01 eV at +1, 0.01 eV at 0, 0.02 eV at −1, 0.01 eV at −2, 0.01 eV at −3 and 0.01 eV at −4.", "At a charge of +2 the defect can capture an electron from the conduction-band bottom, which frees 1.99 eV. The atoms then move, by 0.6 amu^½ Å in mass-weighted distance, and give 0.35 eV to phonons, so the emission peaks at 1.64 eV. Of that relaxation, 0.10 eV is the correction for the cell's size, mostly for the ions' polarisation beyond it. The motion and its forces are only those within the cell. By the forces that set off that motion, the phonons' mean energy is 96 meV, and so the Huang–Rhys factor is 3.6. That makes the band 0.43 eV wide at half its height in the cold, and 0.44 eV at 300 K. The two states' parabolas cross 1.9 eV up, which is the classical barrier to capture without light. Any error in HSE06's gap passes into these energies. Stiff modes rule the phonons' mean energy, so the Huang–Rhys factor is a lower bound. This isn't the light of a transition within Cr's own d or f shells, which wasn't calculated. In our one test, HSE06 put the emission of C in GaN 0.6 eV too low.", "HSE06 often makes so wide a gap too narrow, by a few tenths of an eV or, in the widest, by over 2 eV, so levels may lie further from one edge or both than is given, and one just inside the true gap may be missed.", "The functionals r²SCAN, HSE06 and DD-RSH-CAM agree that this defect can turn positive (a donor level), and that it is stable at a charge of +3, +2, +1 and 0. A level counts here however deep it is, and needn't dope the crystal. Further charges may be stable in r²SCAN. Of the levels that can be compared, (+3/+2) differs most: r²SCAN, HSE06 and DD-RSH-CAM put it 21%, 15% and 26% of the way up their gaps, and differ by 11% of the gap. These results aren't independent: each hybrid starts from r²SCAN's structures and spins and tries no other charge, and r²SCAN takes HSE06's band edges.", "Across a series of dopants between the atoms in this crystal, r²SCAN, HSE06 and DD-RSH-CAM mostly agree on the trend of the levels that all three give as values. Among 19 dopants, 210 pairs of those levels have the same charges and lie at least 5% of the gap apart in some functional, and all three put 181 of these pairs in the same order. That leaves out any level that one of them doesn't settle, on which they may agree less. On whether a dopant can turn positive, negative, both or neither anywhere in the gap, they agree for 19 of the 19 whose stable charges all three give."]}, "run_times": {"this_property": ["Our DFT code, r²SCAN single point (8 atoms, 192 k-points): 10 s on 4 vCPUs (Intel Xeon).", "Our DFT code, HSE06 single point with band energies (8 atoms, 192 k-points, bands at 2 k-points): 10 s on 16 vCPUs (Intel Xeon).", "Our DFT code, r²SCAN single point with band energies (8 atoms, 300 k-points, bands at 4 k-points): 7 s on 4 vCPUs (Intel Xeon).", "Our DFT code, r²SCAN DFPT Γ-point phonons, permittivity and Born charges with their ground state (8 atoms, 192 k-points, further k-points of its own for the field's response): 13 s on 16 vCPUs (Intel Xeon).", "pydefect, finite-size charge corrections, 76 runs: 1 to 4 s each on 4 vCPUs, summing to 3.1 min.", "Its runs, timed or not, include those on the perfect crystal, and the semilocal search for the defect's structures."]}}